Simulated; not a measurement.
{"formula": "RbYO2", "space_group": "R-3m", "property": "spin–orbit splittings at the band edges", "method": {"name": "r²SCAN with spin–orbit coupling", "program": "dft", "known_error": "In our tests on 11 semiconductors with no atom heavier than tellurium, r²SCAN's split-off energies were typically 5% under the measured ones (in Carrier and Wei, arXiv:cond-mat/0403409), while its gaps are usually too narrow, and its spin splittings have had only one test against measurement (Sakano et al., arXiv:1205.3005)."}, "notes": ["The bands, and so the gap, were made self-consistent with spin–orbit coupling, with no atom moved.", "The crystal has an inversion, which with time reversal keeps every level twofold, so no band's spins are split.", "Coordinates of k are in the reciprocal axes of the conventional cell.", "The remaining notes are on the crystal's structure and ground state.", "The gap in r²SCAN is typically 20 to 30% too narrow, by our tests."], "values": {"r²SCAN_gap_without_the_coupling_eV": 4.15, "r²SCAN_gap_with_the_coupling_eV": 4.13, "valence_top_at": "Γ", "conduction_bottom_at": "zone-boundary point k = (0, 0.5, 1)", "valence_spin_splitting_meV": 0, "valence_spin_splitting_coefficient_α_eV_Å": 0, "conduction_spin_splitting_meV": 0, "conduction_spin_splitting_coefficient_α_eV_Å": 0}, "structure": {"cell": {"a": 3.482, "c": 19.517}, "sites": [["Rb", "3a", 0, 0, 0], ["Y", "3b", 0, 0, 0.5], ["O", "6c", 0, 0, 0.2253]], "relaxed_in": "r²SCAN", "starting_structure": "a calculated one from the Materials Project"}, "ground_state": {"method": "r²SCAN", "program": "dft", "energy_above_hull_meV_per_atom": 0, "magnetic_order": "none"}, "notes_on_the_results": {"notes": ["Without the coupling, neither edge is a threefold level that lies clear of the other bands, so no split-off energy is given."]}, "run_times": {"this_property": ["r²SCAN+SOC single point with band energies (4 atoms, 196 k-points, with a search for the band edges over many further k-points): 11 s on 4 vCPUs (AMD EPYC)."]}}